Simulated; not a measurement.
{"conductor": "Al3Sc (L12)", "boundary": "Σ3 (112)[1-10] symmetric tilt boundary", "disorientation_deg": 60.0, "guest": "Ru in place of Sc", "series": ["The resistance that guests add to the Σ3 (112)[1-10] symmetric tilt boundary of Al3Sc (L12)", "The resistance that Ru adds to conductors' grain boundaries"], "method": "Landauer transmission at zero bias between two semi-infinite perfect crystals, from plane-wave PAW DFT in our DFT code, in r²SCAN, PBEsol and LAK (the meta-GGA of Lebeda, Aschebrock and Kümmel), all on one structure. The junction's potential comes from a slab of 236 atoms, with about 15 Å or more of each crystal, k-points that span 38 Å or more, a Gaussian smearing of 0.1 eV and no search for lower electronic states. Each crystal's potential comes from a bulk run of its own. The plane waves fade out smoothly around 450 eV in r²SCAN, 360 eV in PBEsol and 570 eV in LAK. The conductance per area, G, is averaged over the electrons' energies at 300 K, with the atoms at rest, and is summed over 394 inequivalent k-points in r²SCAN, which the program refined. With G₁ and G₂ the perfect crystals' ballistic conductances, the specific resistance is 1/G − (1/G₁ + 1/G₂)/2, a formula that takes the arriving electrons' directions to be randomised. 1 fΩ m² is 10⁻¹⁵ Ω m². Those sizes and methods are of the cell with 1.22 guests per nm². The clean boundary has the same cutoffs, in its own repeat.", "structure_found_by": "The clean boundary is flat, ordered and at 0 K. 9,263 trials on interatomic potentials, ranked by the learned potential PET-MAD, proposed its forms, at the crystal's own composition. r²SCAN relaxed the best in a periodic bicrystal, whose boundaries are about 13 Å apart, and this is the lowest that ended soundly, or the simplest that ties with it. It was then set between two perfect crystals at r²SCAN's lattice, which were held at the offset of that bicrystal's grains, and r²SCAN relaxed the 19 Å between them again, in a slab with about 7 Å or more of each. At 0.61 guests per nm², a learned potential proposed the guest's sites, r²SCAN relaxed 6 of them, and the lowest sound one was taken. Each denser cell starts from that site in a smaller repeat, with no new search, so it needn't be the lowest form at its coverage, and whether it would form wasn't calculated. Every cell was relaxed as a bicrystal with guests at one of its two boundaries, whose grains could part and slide, and then between perfect crystals as the clean one was. The guests are an ordered array, and not a random one. The dilute guest had no moment over 0.1 μB, so no cell has spin.", "tests": "On 15 ordered grain boundaries in 11 conductors, 25 Å of each crystal in the slab changed the resistance by at most 0.5%. Relaxing a region about 10 Å thicker around each of those boundaries changed its resistance by at most 2%. As a second code, SIESTA with TBtrans repeated 200 of our smaller ordered boundaries in PBEsol, on the same structures and by the same formula. Of those, 95 had a guest, and 183 were drawn at random. It gave no result on 2 more. Our DFT code's whole resistance differed from SIESTA's by a median 1.3%, and by at most 20%. In seven null tests, in which the guest was the host's own atom in a shaken supercell, the resistance came within 1.5% of the clean boundary's, and our margin for a real change is twice that. Without the refined run, what the guests add in the main method moved by a median 0.2% of the clean boundary's resistance, and by at most 3%, in 51 cells of 19 cases. A null test at copper's coherent twin was then 3.6% off, so without that run the margin is 7% at a boundary that reflects under a tenth.", "lab_check": "We found no usable measurement of what a known amount of an impurity adds to a boundary's resistance. On elemental metals' clean boundaries this method missed its lab check, as in earlier studies, since real polycrystals resisted up to several times as much.", "the_dilute_site": {"about": "In r²SCAN, PBEsol and RPBE, on r²SCAN's structures, scaled to each method's lattice, at a fixed length and at 0 K. A negative energy favours the boundary over the guest's lowest such site in the bulk. In 20 tests, twice the area moved such an energy by about 0.04 eV on average (3 to 6% of the mean size), and by 0.2 eV at most. The lab check above isn't of these energies.", "sort": "in place of Sc", "distance_from_the_boundary's_plane_A": 2.09, "segregation_energy_eV": {"r²SCAN": -1.47, "PBEsol": -1.4, "RPBE": -1.23}}, "by_coverage": [{"guests_per_nm2": 0.61, "guests'_spacing_along_their_rows_and_between_those_A": [13.6, 12.1], "doubts": ["Some of these results are doubtful; see the notes after them."], "results": {"r²SCAN": {"specific_resistance_fOhm_m2": 1.98, "conductance_per_fOhm_m2": 0.2659, "perfect_crystal's_ballistic_conductance_per_fOhm_m2": 0.562, "percent_of_channels_reflected": 52.7, "program's_estimate_of_the_k_sum's_error_in_the_conductance_percent": 0.6}, "PBEsol": {"specific_resistance_fOhm_m2": 1.96, "conductance_per_fOhm_m2": 0.2681, "perfect_crystal's_ballistic_conductance_per_fOhm_m2": 0.565, "percent_of_channels_reflected": 52.5, "program's_estimate_of_the_k_sum's_error_in_the_conductance_percent": 0.7}, "LAK": {"specific_resistance_fOhm_m2": 1.99, "conductance_per_fOhm_m2": 0.2653, "perfect_crystal's_ballistic_conductance_per_fOhm_m2": 0.561, "percent_of_channels_reflected": 52.7, "program's_estimate_of_the_k_sum's_error_in_the_conductance_percent": 0.6}}, "clean_boundary's_specific_resistance_fOhm_m2": {"r²SCAN": 1.78, "PBEsol": 1.74, "LAK": 1.77}, "added_resistance_fOhm_m2": {"r²SCAN": 0.2, "PBEsol": 0.22, "LAK": 0.21}, "added_as_percent_of_the_clean": {"r²SCAN": 12, "PBEsol": 13, "LAK": 12}, "agreement": "All 3 methods with a value have it raise the resistance, by 12% to 13%.", "in_r²SCAN": {"guest's_neighbours_within_1.25_times_its_shortest_bonds_A": {"Al": [2.55, 2.62, 2.64, 2.66, 2.7, 2.71, 2.73, 2.77, 2.77, 2.81, 3.1]}, "widening_over_the_clean_boundary_A": -0.07, "grains'_slide_from_the_start_A": 0.09, "largest_change_in_a_distance_under_3.5_A_from_the_start_A": 0.06, "guest's_Bader_charge_e": "left out, as the program doubted its basins"}, "notes_on_the_results": {"doubts": ["In r²SCAN and PBEsol and LAK this cell or the clean one lacks the second, refined self-consistent run, so their difference is less sure.", "In the transmission's longer slab r²SCAN leaves a force of 0.10 eV/Å on a relaxed atom."]}}, {"guests_per_nm2": 1.22, "guests'_spacing_along_their_rows_and_between_those_A": [7.1, 11.6], "doubts": ["Some of these results are doubtful; see the notes after them."], "results": {"r²SCAN": {"specific_resistance_fOhm_m2": 1.99, "conductance_per_fOhm_m2": 0.2651, "perfect_crystal's_ballistic_conductance_per_fOhm_m2": 0.562, "percent_of_channels_reflected": 52.8, "program's_estimate_of_the_k_sum's_error_in_the_conductance_percent": 0.7}, "PBEsol": {"specific_resistance_fOhm_m2": 1.99, "conductance_per_fOhm_m2": 0.266, "perfect_crystal's_ballistic_conductance_per_fOhm_m2": 0.564, "percent_of_channels_reflected": 52.9, "program's_estimate_of_the_k_sum's_error_in_the_conductance_percent": 0.8}, "LAK": {"specific_resistance_fOhm_m2": 2.0, "conductance_per_fOhm_m2": 0.2643, "perfect_crystal's_ballistic_conductance_per_fOhm_m2": 0.561, "percent_of_channels_reflected": 52.9, "program's_estimate_of_the_k_sum's_error_in_the_conductance_percent": 0.8}}, "clean_boundary's_specific_resistance_fOhm_m2": {"r²SCAN": 1.78, "PBEsol": 1.74, "LAK": 1.77}, "added_resistance_fOhm_m2": {"r²SCAN": 0.22, "PBEsol": 0.25, "LAK": 0.23}, "added_as_percent_of_the_clean": {"r²SCAN": 12, "PBEsol": 14, "LAK": 13}, "agreement": "All 3 methods with a value have it raise the resistance, by 12% to 14%.", "in_r²SCAN": {"guest's_neighbours_within_1.25_times_its_shortest_bonds_A": {"Al": [2.56, 2.61, 2.65, 2.67, 2.72, 2.74, 2.76, 2.77, 2.78, 2.79, 2.99]}, "widening_over_the_clean_boundary_A": -0.14, "grains'_slide_from_the_start_A": 0.3, "largest_change_in_a_distance_under_3.5_A_from_the_start_A": 0.35, "guest's_Bader_charge_e": "left out, as the program doubted its basins"}, "notes_on_the_results": {"doubts": ["In r²SCAN and PBEsol and LAK this cell or the clean one lacks the second, refined self-consistent run, so their difference is less sure.", "In the transmission's longer slab r²SCAN leaves a force of 0.10 eV/Å on a relaxed atom."]}}], "the_boundary": {"about": "In r²SCAN, for the clean boundary in the periodic bicrystal. A bond joins unlike atoms within 3.61 Å. An atom is disturbed if its neighbours lie, as a root mean square, over a tenth of the shortest bond from their places in either grain.", "lattice_constants_A": [4.087, 4.087, 4.087], "energy_J_m2": 0.94, "excess_volume_A3_per_A2": 0.29, "repeat's_area_A2": 81.8, "the_boundary's_plane_is": "no mirror or glide plane", "disturbed_atoms_per_nm2": 31.8, "net_bonds_missing_per_nm2": 4.9, "shortest_distances_A": {"bicrystal": {"Al–Al": 2.67, "Al–Sc": 2.76, "Sc–Sc": 3.05}, "bulk": {"Al–Al": 2.89, "Al–Sc": 2.89, "Sc–Sc": 4.09}}}, "structure_at_1.22_guests_per_nm2": {"guest's_place_among_the_atoms_between_counted_from_0": 36, "repeat_in_the_plane_A": [[11.5587, 0.0, 0.0], [0.0, 7.0782, 0.0]], "lower_crystal": {"fills_the_heights_below_A": 3.116, "vectors_A": [[5.7793, 0.0, 0.0], [0.0, 7.0782, 0.0], [-2.8897, 2.3594, 1.6684]], "atoms_A": [["Sc", 8.666, -0.126, 4.367], ["Al", 7.222, -0.126, 6.869], ["Al", 10.111, -0.126, 6.869], ["Al", 8.666, 2.233, 6.035]]}, "atoms_between_A": [["Al", 1.445, 2.239, 3.528], ["Al", 4.324, 2.239, 3.526], ["Al", 7.229, 2.24, 3.528], ["Al", 10.109, 2.241, 3.531], ["Al", -0.004, 6.945, 4.375], ["Al", 5.78, 6.942, 4.364], ["Sc", 8.671, 6.953, 4.371], ["Sc", 2.884, 6.945, 4.358], ["Al", 10.109, 4.598, 5.226], ["Al", 1.434, 4.594, 5.223], ["Al", 4.333, 4.588, 5.216], ["Al", 7.229, 4.595, 5.215], ["Al", 8.672, 2.243, 6.035], ["Al", 2.881, 2.242, 5.997], ["Sc", 5.788, 2.223, 6.007], ["Sc", -0.014, 2.234, 6.025], ["Al", 4.323, 6.93, 6.852], ["Al", 7.243, 6.935, 6.865], ["Al", 1.435, 6.936, 6.873], ["Al", 10.106, 6.942, 6.895], ["Al", 5.78, 4.562, 7.738], ["Al", -0.014, 4.567, 7.78], ["Sc", 2.884, 4.586, 7.799], ["Sc", 8.666, 4.611, 7.802], ["Al", 4.36, 2.209, 8.428], ["Al", 1.405, 2.223, 8.459], ["Al", 7.247, 2.208, 8.457], ["Al", 10.086, 2.227, 8.523], ["Sc", 5.777, 6.918, 9.293], ["Al", 2.904, 6.959, 9.36], ["Sc", 0.0, 6.921, 9.386], ["Al", 8.651, 6.967, 9.426], ["Al", 1.473, 4.708, 10.458], ["Al", 4.397, 4.687, 10.544], ["Al", 7.235, 4.66, 10.594], ["Al", 9.982, 4.628, 10.62], ["Ru", 8.568, 2.234, 10.651], ["Sc", 2.923, 2.311, 10.75], ["Al", 5.831, 2.233, 10.782], ["Al", 11.546, 2.336, 10.848], ["Al", 7.248, 0.073, 11.83], ["Al", 9.977, 0.176, 11.835], ["Al", 1.561, 0.109, 11.853], ["Al", 4.39, 0.036, 11.855], ["Al", 9.989, 2.764, 12.904], ["Al", 7.256, 2.754, 12.916], ["Al", 4.451, 2.697, 12.997], ["Sc", 0.025, 5.133, 13.032], ["Al", 1.481, 2.623, 13.053], ["Al", 5.803, 5.166, 13.517], ["Sc", 2.978, 5.071, 13.58], ["Sc", 8.622, 5.184, 13.612], ["Al", 10.168, 0.397, 14.496], ["Al", 7.19, 0.42, 14.525], ["Al", 1.422, 0.333, 14.541], ["Al", 4.374, 0.39, 14.565], ["Al", 8.682, 2.794, 15.339], ["Sc", 0.004, 2.761, 15.401], ["Sc", 5.811, 2.784, 15.415], ["Al", 2.919, 2.752, 15.409], ["Al", 10.157, 5.164, 16.087], ["Al", 1.435, 5.13, 16.098], ["Al", 7.241, 5.156, 16.151], ["Al", 4.357, 5.133, 16.158], ["Sc", 8.684, 0.414, 17.024], ["Al", 0.017, 0.39, 17.02], ["Al", 5.795, 0.389, 17.027], ["Sc", 2.905, 0.383, 17.046], ["Al", 10.132, 2.765, 17.856], ["Al", 1.463, 2.757, 17.861], ["Al", 7.239, 2.757, 17.87], ["Al", 4.353, 2.749, 17.876], ["Sc", 0.014, 5.119, 18.66], ["Al", 8.69, 5.121, 18.671], ["Al", 2.904, 5.107, 18.681], ["Sc", 5.799, 5.117, 18.673], ["Al", 4.354, 0.387, 19.535], ["Al", 1.458, 0.388, 19.53], ["Al", 10.129, 0.39, 19.527], ["Al", 7.242, 0.389, 19.53], ["Al", 5.798, 2.756, 20.368], ["Al", 0.016, 2.759, 20.362], ["Sc", 8.687, 2.753, 20.354], ["Sc", 2.905, 2.752, 20.358], ["Al", 7.248, 5.119, 21.191], ["Al", 4.347, 5.116, 21.193], ["Al", 1.463, 5.116, 21.192], ["Al", 10.127, 5.119, 21.191], ["Al", 8.686, 0.398, 22.03], ["Al", 2.906, 0.396, 22.033], ["Sc", 0.017, 0.397, 22.028], ["Sc", 5.796, 0.397, 22.03]], "upper_crystal": {"fills_the_heights_above_A": 22.452, "vectors_A": [[-5.7793, 0.0, 0.0], [0.0, -7.0782, 0.0], [2.8897, -2.3594, 1.6684]], "atoms_A": [["Sc", 5.796, 5.122, 18.699], ["Al", 7.241, 5.122, 21.201], ["Al", 4.351, 5.122, 21.201], ["Al", 5.796, 2.762, 20.367]]}}, "run_times": ["r²SCAN relaxation between two leads, in our DFT code (156 atoms): 12 s on one H200.", "r²SCAN relaxation of a bicrystal and its third vector, in our DFT code, 2 runs (120 to 240 atoms): 12 to 18 s each on one H100.", "r²SCAN relaxation of a bicrystal and its third vector, in our DFT code, 2 runs (120 to 240 atoms): 41 to 144 s each on 32 vCPUs (AMD EPYC 9755, Intel Xeon).", "r²SCAN relaxation between two leads, in our DFT code, 2 runs (156 to 312 atoms): 14 to 24 s each on one H100.", "r²SCAN transmission in our DFT code, 3 runs (236 to 472 atoms): 149 to 1,893 s each on one H100.", "PBEsol transmission in our DFT code, 2 runs (236 to 472 atoms): 117 to 424 s each on one H100.", "LAK transmission in our DFT code (472 atoms): 3,368 s on one H100.", "LAK transmission in our DFT code, 2 runs (236 atoms): 2,764 to 3,689 s each on 32 vCPUs (AMD EPYC).", "PBEsol transmission in our DFT code (236 atoms): 1,853 s on 32 vCPUs (AMD EPYC)."]}